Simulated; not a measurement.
{"formula": "Sr10Bi4O3", "space_group": "I4/mmm", "property": "optical response and colour of a metal", "method": {"name": "r²SCAN+rVV10", "program": "dft", "known_error": "In our tests on 21 metals, its reflectance near 633 nm missed the measured one by 4 percentage points in the median, but by 19 to 28 in copper, TiN and AuAl₂, and in an earlier test by 38 in VN."}, "notes": ["The spectrum is that of independent particles, without local fields or spin–orbit coupling. The free electrons' damping isn't calculated, but taken as 0.1 eV. The transitions between bands are smeared by 0.1 eV, and their lifetimes, which would smooth peaks and dips, are left out.", "A reflectance is a flat surface's at normal incidence, and the colour is that of its mirror reflection in daylight. They and ε are means over polarisations. The film is free-standing and has that mean ε, and the sunlight is AM1.5G. The sphere is far smaller than the wavelength, and a value for a range is a mean over photon energy.", "The lowest plasmon is taken as the first energy at which ε₁ rises through zero with an ε₂ under 2, or under 5 if that zero is sharp. The strongest peak of energy loss can lie far higher."], "values": {"unscreened_plasma_energy_of_free_electrons_eV": 2.22, "least_unscreened_plasma_energy_over_polarisations_eV": 0.96, "polarisation_of_plasmon_and_onset": "across c", "lowest_plasmon_eV": 1.46, "interband_onset_eV": null, "width_of_clear_window_above_plasmon_eV": 0.0, "reflectance_percent": {"450 nm": 32, "550 nm": 25, "633 nm": 16, "650 nm": 14}, "permittivity_at_633_nm": {"ε1": 5.3, "ε2": 0.41}, "interband_ε2": {"0.5 eV": 28, "0.75 eV": 14, "1 eV": 8.0, "1.25 eV": 3.7, "1.5 eV": 1.2, "2 eV": 0.32, "3 eV": 9.6, "5 eV": 6.2}, "colour_CIELAB": {"L*": 55, "a*": -5, "b*": -13, "C*": 14}, "sunlight_absorbed_by_an_opaque_piece_percent": 68, "daylight_through_a_10_nm_film_percent": 75, "width_of_hyperbolic_range_eV": 0.0, "absorption_of_a_small_sphere_in_water_um2_per_um3": {"400 to 700 nm": 5.1, "700 to 1350 nm": 16}, "mean_interband_ε2_from_800_to_2500_nm": 9.2}, "structure": {"cell": {"a": 5.062, "c": 38.423}, "sites": [["Sr", "4c", 0, 0.5, 0], ["Sr", "4e", 0, 0, 0.068], ["Sr", "4e", 0, 0, 0.2138], ["Sr", "8g", 0, 0.5, 0.1363], ["Bi", "4e", 0, 0, 0.3017], ["Bi", "4e", 0, 0, 0.4325], ["O", "2a", 0, 0, 0], ["O", "4e", 0, 0, 0.1329]], "relaxed_in": "r²SCAN+rVV10", "starting_structure": "a calculated one from the Alexandria database"}, "ground_state": {"method": "r²SCAN+rVV10", "program": "dft", "energy_above_hull_meV_per_atom": 78, "magnetic_order": "none"}, "notes_on_the_results": {"notes": ["The free electrons' plasma energy is 2.22 eV (2.6 across c and 1.0 along c). The plasmon is given for light polarised across c, where the crystal conducts best. With the transitions between bands, the lowest plasmon lies at 1.46 eV, where that polarisation's ε₁ rises through zero and ε₂, with the free electrons' part, is 1.5. By axis, the lowest plasmons are: 1.46 eV across c and 1.40 eV along c.", "Up to 8 eV, the mean ε₂ of the transitions between bands has a local peak of 11 at 3.8 eV. For light polarised across c, the ε₂ of the transitions between bands is already over 1 at 0.3 eV, the lowest energy that is looked at, so no onset is given. But it falls under 1 higher up. Counting only energies below 5 eV, it stays there longest from 1.56 eV, and that stretch ends at 2.21 eV. It is over 1 at the plasmon, so no clear window, in which it would stay under 1, opens there.", "Between 0.5 and 5 eV, a small sphere of it in water absorbs with its most prominent peak at 1.31 eV, where its cross-section for each volume is 35 μm² per μm³ and ε is −2.1 + 3.2i for the polarisation that absorbs most. By 5 eV that cross-section has risen further, to 72. The sphere's plasmon needs ε₁ near −3.5 and a small ε₂.", "From 0.3 eV, the lowest energy that is looked at, to 0.56 eV, ε₁ is negative for one polarisation and positive for another, and that is the widest of several such stretches. But to count as hyperbolic it has to be larger in size than ε₂ in both, and no such range is 0.05 eV wide. Within that stretch it comes nearest at 0.30 eV, where ε is −49 + 55i across c and 26 + 53i along c."]}, "run_times": {"this_property": ["r²SCAN+rVV10 single point with independent-particle optics (17 atoms, 144 k-points, 183 empty bands): 41 min on 16 vCPUs (AMD EPYC)."]}}